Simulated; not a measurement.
{"formula": "La2Mg4RuPt", "space_group": "Amm2", "property": "optical response and colour of a metal", "method": {"name": "r²SCAN", "program": "dft", "known_error": "In our tests on 21 metals, its reflectance near 633 nm missed the measured one by 4 percentage points in the median, but by 19 to 28 in copper, TiN and AuAl₂, and in an earlier test by 38 in VN."}, "notes": ["The spectrum is that of independent particles, without local fields or spin–orbit coupling. The free electrons' damping isn't calculated, but taken as 0.1 eV. The transitions between bands are smeared by 0.1 eV, and their lifetimes, which would smooth peaks and dips, are left out.", "A reflectance is a flat surface's at normal incidence, and the colour is that of its mirror reflection in daylight. They and ε are means over polarisations. The film is free-standing and has that mean ε, and the sunlight is AM1.5G. The sphere is far smaller than the wavelength, and a value for a range is a mean over photon energy.", "r²SCAN misplaces the f levels of La, so the transitions from or to them are unreliable.", "The lowest plasmon is taken as the first energy at which ε₁ rises through zero with an ε₂ under 2, or under 5 if that zero is sharp. The strongest peak of energy loss can lie far higher. Over 8 eV ε₁ often grazes zero, so the plasmon can be many eV wide, and another zero could have counted. Its energy hasn't been tested against measurement."], "caution": "The crystal's structure or ground state is in some doubt; see the notes after the results.", "structure": {"cell": {"a": 8.119, "b": 4.46, "c": 10.342}, "sites": [["La", "2a", 0, 0, 0], ["La", "2b", 0.5, 0, 0.1029], ["Mg", "4c", 0.1953, 0, 0.7019], ["Mg", "4c", 0.3015, 0, 0.383], ["Ru", "2a", 0, 0, 0.2312], ["Pt", "2b", 0.5, 0, 0.8222]], "relaxed_in": "r²SCAN", "starting_structure": "a calculated one from the Open Quantum Materials Database"}, "values": {"unscreened_plasma_energy_of_free_electrons_eV": 2.86, "least_unscreened_plasma_energy_over_polarisations_eV": 2.03, "polarisation_of_plasmon_and_onset": "along b", "lowest_plasmon_eV": 11.09, "interband_onset_eV": null, "reflectance_percent": {"450 nm": 55, "550 nm": 54, "633 nm": 55, "650 nm": 56}, "permittivity_at_633_nm": {"ε1": -2.5, "ε2": 17}, "interband_ε2": {"0.5 eV": 74, "0.75 eV": 41, "1 eV": 32, "1.25 eV": 22, "1.5 eV": 19, "2 eV": 16, "3 eV": 9.5, "5 eV": 5.0}, "plasmonic_quality_−ε1/ε2_at_633_nm": 0.14, "colour_CIELAB": {"L*": 78, "a*": 0, "b*": -1, "C*": 1}, "sunlight_absorbed_by_an_opaque_piece_percent": 41, "daylight_through_a_10_nm_film_percent": 27, "width_of_hyperbolic_range_eV": 0.0, "absorption_of_a_small_sphere_in_water_um2_per_um3": {"400 to 700 nm": 20, "700 to 1350 nm": 6.3}, "mean_interband_ε2_from_800_to_2500_nm": 34}, "ground_state": {"method": "r²SCAN", "program": "dft", "energy_above_hull_meV_per_atom": 18, "magnetic_order": "none"}, "notes_on_the_results": {"notes": ["The free electrons' plasma energy is 2.86 eV (2.6 along a, 3.7 along b and 2.0 along c). The plasmon is given for light polarised along b, where the crystal conducts best. With the transitions between bands, the lowest plasmon lies at 11.09 eV, where that polarisation's ε₁ rises through zero and ε₂, with the free electrons' part, is 0.90.", "For light polarised along b, the ε₂ of the transitions between bands is already over 1 at 0.3 eV, the lowest energy that is looked at, so no onset is given. A clear window, in which it stays under 1 just above the plasmon, is looked for only where the plasmon lies under 5 eV.", "At 633 nm, by axis, ε is −2.8 + 12i along a, −8.2 + 18i along b and 3.6 + 23i along c. Depending on the polarisation, it reflects 50% along a, 62% along b and 53% along c, a contrast of 12 points.", "The absorption of a small sphere of it in water has no strong, clear peak between 0.5 and 5 eV, but rises to 99 μm² per μm³ by 5 eV. The sphere's plasmon needs ε₁ near −3.5 and a small ε₂.", "From 1.14 eV to 2.54 eV, ε₁ is negative for one polarisation and positive for another, and that is the widest of several such stretches. But to count as hyperbolic it has to be larger in size than ε₂ in both, and no such range is 0.05 eV wide. Within that stretch it comes nearest at 1.36 eV, where ε is −10 + 17i along a, −8.3 + 23i along b and 7.2 + 22i along c.", "The remaining notes are on the crystal's structure and ground state.", "The crystal's relaxation moved far from the starting structure."]}, "run_times": {"this_property": ["r²SCAN single point with independent-particle optics (8 atoms, 400 k-points, 200-point k-mesh for the optics, 136 bands, k·p interpolation between the k-points): 2.5 min on 4 vCPUs (AMD EPYC)."]}}